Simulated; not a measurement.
{"formula": "LaGdAu2Ge2", "space_group": "P3m1", "property": "magnetic ground state among collinear orders", "method": {"name": "r²SCAN", "program": "dft", "known_error": "On compounds whose moments are Gd's in our tests, it told rightly whether a magnet has a net moment or is an antiferromagnet in 74 of 88, and gave a net moment to 14 of the 68 antiferromagnets. Its competing phases and elements may have used any of our builds. Put on one zero, their energies agreed within 0.13 meV per atom in nine of ten, but about one magnetic run in fifty ended in another state."}, "notes": ["The moments are spins alone, and a site's is that within a sphere whose radius is about 0.4 of its atom's shortest bond.", "The values with spin–orbit coupling rest on a further run, with no atom moved and the spins started along c. All the others leave it out.", "r²SCAN can choose the wrong magnetic order in a metal."], "caution": "Some of these results are doubtful; see the notes after them.", "structure": {"cell": {"a": 4.46, "c": 7.891}, "sites": [["La", "1a", 0, 0, 0], ["Gd", "1a", 0, 0, 0.4956], ["Au", "1b", "1/3", "2/3", 0.2853], ["Au", "1c", "2/3", "1/3", 0.7446], ["Ge", "1b", "1/3", "2/3", 0.7092], ["Ge", "1c", "2/3", "1/3", 0.2261]], "relaxed_in": "r²SCAN", "starting_structure": "a calculated one from the Open Quantum Materials Database"}, "values": {"magnetic_order": "antiferromagnetic", "kind_of_order_is_decided_in_this_method": false, "net_moment_μB_per_formula_unit": 0.0, "site_moments_μB": {"Gd": [7.07, -7.07]}, "with_spin_orbit": {"sizes_of_spin_moments_μB": {"Gd": 7.04}}, "without_it_on_the_same_k_points": {"sizes_of_spin_moments_μB": {"Gd": 7.07}}, "list_of_orders": [{"order": "the ground state's order (spins opposed in 2/3 of the Gd–Gd pairs at 4.46 Å and none at 7.89 Å)", "energy_meV_per_magnetic_atom": -2.4}, {"order": "spins opposed in none of the Gd–Gd pairs at 4.46 Å and all at 7.89 Å", "energy_meV_per_magnetic_atom": -1.2}, {"order": "spins opposed in 2/3 of the Gd–Gd pairs at 4.46 Å and all at 7.89 Å", "energy_meV_per_magnetic_atom": -1.1}, {"order": "parallel spins", "energy_meV_per_magnetic_atom": 0}]}, "ground_state": {"method": "r²SCAN", "program": "dft", "energy_above_hull_meV_per_atom": 0}, "notes_on_the_results": {"notes": ["By their coarse meshes of k-points, the list's energies can be several meV off.", "The magnetic order is undecided, since the lowest states are too close to rank with confidence. One of them has a net moment of 7.0 μB per formula unit, and the values are for another. Spins are opposed in 2/3 of the Gd–Gd pairs at 4.46 Å. The spins form alternating (100) layers, 3.9 Å apart.", "This is the lowest state found from four collinear starts. The list's distances and energies, per Gd, are from rougher runs with fewer k-points, on the structure relaxed from parallel spins. With the full k-points, and relaxed only where that promised a gain, this state lies 1.3 meV per Gd below parallel spins. Relaxing this order promised next to no gain, so its structure is the one to which the parallel start relaxed."]}}